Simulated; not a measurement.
{"formula": "Zn4P6N12S", "space_group": "I-43m", "property": "Seebeck coefficient against doping and temperature", "of": {"carriers": "holes"}, "method": {"name": "Boltzmann equation at a constant relaxation time, on r²SCAN's bands with spin–orbit coupling", "program": "The DFT code and BoltzTraP2 26.3.1"}, "notes": ["BoltzTraP2 interpolated the bands from 63 k-points that symmetry leaves distinct, and misses further points near the edges by about 2 meV.", "Each mass is that of one parabolic band with as many holes and the same conductivity or Seebeck coefficient.", "While one sign of carrier conducts, the coefficient depends on how the relaxation time changes with energy, and not on its length. The second set of values has scattering in proportion to the density of states, which in doped crystals missed measurements by more, nearly always falling short, and sometimes had the wrong sign.", "Doping only moves the Fermi level in the static crystal's bands, which is crude at 10²¹ per cm³. Phonon drag and polarons are left out, and whether the crystal can be so doped or so heated isn't calculated.", "The remaining notes are on the crystal's structure and ground state.", "The gap in r²SCAN is typically 20 to 30% too narrow, by our tests."], "caution": "Some of these results are doubtful; see the notes after them.", "structure": {"cell": {"a": 8.176}, "sites": [["Zn", "8c", 0.1658, 0.1658, 0.1658], ["P", "12d", 0.25, 0.5, 0], ["N", "24g", 0.1401, 0.1401, 0.41], ["S", "2a", 0, 0, 0]], "relaxed_in": "r²SCAN", "starting_structure": "a calculated one from the Materials Project"}, "values": {"net_doping_per_cm3": [1e+18, 1e+19, 1e+20, 1e+21], "seebeck_coefficient_microvolt_per_K": {"300 K": [747, 549, 351, 156], "600 K": [809, 611, 412, 216], "900 K": [840, 642, 443, 245]}, "seebeck_coefficient_with_scattering_by_density_of_states_microvolt_per_K": {"300 K": [711, 512, 316, 132], "600 K": [799, 600, 403, 211], "900 K": [852, 654, 456, 262]}, "conductivity_over_relaxation_time_1e18_per_ohm_m_s": {"300 K": [0.01, 0.1, 0.99, 9.0], "600 K": [0.0073, 0.073, 0.73, 6.8], "900 K": [0.006, 0.06, 0.59, 5.7]}, "fermi_level_below_the_valence_band_top_eV": {"300 K": [-0.17, -0.11, -0.05, 0.02], "600 K": [-0.39, -0.27, -0.15, -0.02], "900 K": [-0.62, -0.45, -0.27, -0.08]}, "conductivity_mass_in_electron_masses": {"300 K": [2.8, 2.8, 2.9, 3.1], "600 K": [3.9, 3.9, 3.9, 4.1], "900 K": [4.7, 4.7, 4.7, 5.0]}, "seebeck_mass_in_electron_masses": {"300 K": [7.1, 7.1, 7.1, 6.5], "600 K": [5.8, 5.8, 5.7, 5.5], "900 K": [4.9, 4.9, 4.9, 4.7]}, "highest_power_factor_over_relaxation_time_1e10_W_per_m_K2_s": {"300 K": 22, "600 K": 32, "900 K": 34}, "doping_at_that_power_factor_per_cm3": {"300 K": 7e+20, "600 K": 1e+21, "900 K": 1e+21}, "seebeck_coefficient_at_that_power_factor_microvolt_per_K": {"300 K": 182, "600 K": 216, "900 K": 245}, "gap_of_these_bands_eV": 4.79}, "ground_state": {"method": "r²SCAN", "program": "dft", "energy_above_hull_meV_per_atom": 0, "magnetic_order": "none"}, "notes_on_the_results": {"notes": ["The bands have a gap of 4.79 eV, against a gap of 4.79 eV without spin–orbit coupling.", "Within 0.3 eV of their top, the valence bands have maxima at N (6 valleys), at P (2 valleys, 0.04 eV lower), at H (one valley, shared by 3 bands, 0.12 eV lower) and at Γ (one valley, 0.16 eV lower). Valleys with a barrier of under 15 meV between them count as one.", "The highest power factor is sought among the dopings of 10¹⁷ to 10²¹ per cm³ that give the coefficient the carriers' own sign, and leave the Fermi level within 0.5 eV of the gap. At 600 and 900 K it is still rising at one of those limits."], "on_the_method": {"known_error": "In our only tests with gaps over 1 eV in r²SCAN, on three oxides and TiCoSb, whose gaps reach 2.2 eV, it fell short of all 14 measured coefficients, typically by a third."}}, "run_times": {"this_property": ["r²SCAN+SOC single point with band energies, 2 runs (23 atoms, 32 k-points): 25 s (bands at 16 k-points) and 76 s (bands at 87 k-points) on 16 vCPUs (AMD EPYC).", "BoltzTraP2, band interpolation and Boltzmann transport (23 atoms, 30 bands, 63 irreducible k-points): 12 s on 4 vCPUs (AMD EPYC).", "BoltzTraP2, band interpolation and search for valleys (23 atoms, 30 bands, 63 irreducible k-points): 4 s on 4 vCPUs (AMD EPYC).", "Together these used 28 vCPU-minutes."]}}